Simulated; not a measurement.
{"formula": "Rb2Y2Te3S", "space_group": "P3m1", "property": "refractive index and optical absorption", "method": {"name": "r²SCAN with spin–orbit coupling, by independent particles, with the shift that would give HSE06's gap without the coupling, and without excitons, local fields or phonons", "program": "dft", "known_error": "In our tests it missed 15 measured gaps of compounds of Tl, Pb or Bi by 0.4 eV on average, mostly too low, and eight refractive indices were 4% too high."}, "notes": ["Each transition is smeared by 0.1 eV, which limits how well an onset is placed.", "The onsets share the error of HSE06's gap. In our tests on 150 semiconductors to which it gave 1 to 4 eV, HSE06 missed the measured gap by 0.3 eV on average, and was up to about 1 eV too narrow in ionic ones.", "The remaining notes are on the crystal's structure and ground state.", "The gap in r²SCAN+rVV10 is typically 20 to 30% too narrow, by our tests.", "With spin–orbit coupling a gap in r²SCAN+rVV10 is usually too narrow, so it needn't be nearer the real one than the gap without."], "values": {"refractive_index_at_long_wavelengths": 2.42, "electronic_permittivity": 5.85, "refractive_index_at_589_nm": 2.71, "refractive_index_at_589_nm_by_polarisation": {"across c": 2.79, "along c": 2.53}, "birefringence_at_long_wavelengths": 0.126, "birefringence_at_589_nm": 0.26, "abbe_number": null, "onset_of_direct_absorption_at_1_per_μm_eV": 2.58, "onset_above_band_gap_eV": 1.03, "onset_of_direct_absorption_at_10_per_μm_eV": 2.72, "direct_absorption_at_589_nm_per_μm": 0, "efficiency_of_an_ideal_solar_cell_0.5_μm_thick_by_direct_absorption_percent": 6.3}, "structure": {"cell": {"a": 4.357, "c": 16.576}, "sites": [["Rb", "1a", 0, 0, 0], ["Rb", "1b", "1/3", "2/3", 0.4791], ["Y", "1c", "2/3", "1/3", 0.2178], ["Y", "1c", "2/3", "1/3", 0.7397], ["Te", "1a", 0, 0, 0.3254], ["Te", "1a", 0, 0, 0.6337], ["Te", "1b", "1/3", "2/3", 0.8461], ["S", "1b", "1/3", "2/3", 0.1377]], "relaxed_in": "r²SCAN+rVV10", "starting_structure": "a calculated one from the Open Quantum Materials Database"}, "ground_state": {"method": "r²SCAN+rVV10", "program": "dft", "energy_above_hull_meV_per_atom": 33, "magnetic_order": "none"}, "notes_on_the_results": {"notes": ["Every transition is moved up by 0.36 eV, which without the coupling would make the least direct gap 2.70 eV, as in HSE06. The coupling narrows r²SCAN's least direct gap by 0.29 eV, to 2.05 eV, which the shift makes 2.41 eV. It narrows r²SCAN's band gap by 0.29 eV, and the same change turns the 1.83 eV in HSE06 into 1.55 eV.", "Some polarisation reaches 1 per μm at 2.56 eV, and at 2.65 eV all of them do, a spread of 0.09 eV. By axis, it is first reached at 2.56 eV across c and 2.65 eV along c.", "Up to 9 eV, the mean ε₂, smoothed by 0.1 eV, has peaks of 6.5 at 3.3 eV and 7.6 at 6.2 eV.", "The mean index rises by 0.4587 from 656 to 486 nm, for an Abbe number of 3.7, which doesn't count, since the crystal absorbs at or near those wavelengths.", "Sunlight (AM1.5G) offers 27.4 mA/cm² above the band gap of 1.55 eV, of which a film 500 nm thick on a mirror, with no reflection at its front, absorbs 5.6 by direct transitions. With only the radiative loss of a perfect absorber with that gap, a film's efficiency would be 6.3%. With so indirect a gap a real film also absorbs with a phonon's help, as silicon does, and could be far more efficient.", "Without the coupling, by the same functional and shift, absorption would reach 1 per μm at 2.71 eV, which is 0.88 eV above its band gap of 1.83 eV; the spread between polarisations would be 0.27 eV; the index at 589 nm would be 2.68; a film's efficiency would be 5.3%."]}, "run_times": {"this_property": ["r²SCAN single point, 2 runs (8 atoms): 9 s (36 k-points) and 20 s (225 k-points) on 4 vCPUs (Intel Xeon).", "r²SCAN single point with band energies, 3 runs (8 atoms, 36 k-points): from 15 s (bands at 27 k-points) to 26 s (bands at 50 k-points) on 4 vCPUs (Intel Xeon), summing to 56 s.", "HSE06 single point with band energies (8 atoms, 72 k-points, bands at 1 k-point): 27 s on 16 vCPUs (Intel Xeon).", "r²SCAN+SOC single point with band energies (8 atoms, 36 k-points, with a search for the band edges over many further k-points): 15 s on 16 vCPUs (Intel Xeon).", "r²SCAN+SOC single point with independent-particle optics (8 atoms, 98 k-points, 6,272-point k-mesh for the optics, 210 bands): 12 min on 16 vCPUs (Intel Xeon).", "r²SCAN single point with independent-particle optics (8 atoms, 98 k-points, 6,272-point k-mesh for the optics, 105 bands): 2.5 min on 16 vCPUs (Intel Xeon).", "r²SCAN single point with independent-particle optics (8 atoms, 98 k-points, 105 bands, k·p interpolation between the k-points): 84 s on 4 vCPUs (Intel Xeon).", "Together these used 4.2 vCPU-hours."]}}